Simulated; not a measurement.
{"formula": "BaCuAs", "space_group": "P-6m2", "property": "Seebeck coefficient against doping and temperature", "of": {"carriers": "electrons"}, "method": {"name": "Boltzmann equation at a constant relaxation time, on r²SCAN's bands with spin–orbit coupling and without rVV10", "program": "The DFT code and BoltzTraP2 26.3.1", "known_error": "In our tests on 18 doped crystals with gaps under 1 eV in r²SCAN, it missed 76 measured coefficients by 24 μV/K in the median, and nine in ten by under 100."}, "notes": ["BoltzTraP2 interpolated the bands from 254 k-points that symmetry leaves distinct, and misses further points near the edges by about 1 meV.", "The undoped values hang on the gap, and the coefficient above all on the assumption that electrons and holes have the same relaxation time.", "Each mass is that of one parabolic band with as many electrons and the same conductivity or Seebeck coefficient. Those are of the electrons alone, and count the undoped crystal's own among them.", "The values without an axis are for grains of all orientations side by side.", "While one sign of carrier conducts, the coefficient depends on how the relaxation time changes with energy, and not on its length. The second set of values has scattering in proportion to the density of states, which in doped crystals missed measurements by more, nearly always falling short, and sometimes had the wrong sign.", "Doping only moves the Fermi level in the static crystal's bands, which is crude at 10²¹ per cm³. Phonon drag and polarons are left out, and whether the crystal can be so doped or so heated isn't calculated."], "caution": "Some of these results are doubtful; see the notes after them.", "structure": {"cell": {"a": 4.292, "c": 4.626}, "sites": [["Ba", "1a", 0, 0, 0], ["Cu", "1d", "1/3", "2/3", 0.5], ["As", "1f", "2/3", "1/3", 0.5]], "relaxed_in": "r²SCAN+rVV10", "starting_structure": "a calculated one from the Alexandria database"}, "values": {"net_doping_per_cm3": [1e+18, 1e+19, 1e+20, 1e+21], "seebeck_coefficient_microvolt_per_K": {"300 K": [129, -308, -359, -170], "600 K": [104, 82, -177, -222], "900 K": [84, 78, 0, -223]}, "seebeck_coefficient_with_scattering_by_density_of_states_microvolt_per_K": {"300 K": [235, 312, -102, -163], "600 K": [142, 150, 194, -95], "900 K": [117, 119, 138, 67]}, "seebeck_coefficient_by_axis_microvolt_per_K": {"a": {"300 K": [166, -259, -360, -173], "600 K": [127, 110, -139, -224], "900 K": [106, 101, 34, -218]}, "c": {"300 K": [-126, -462, -356, -164], "600 K": [-78, -118, -319, -217], "900 K": [-103, -115, -205, -239]}}, "conductivity_over_relaxation_time_1e18_per_ohm_m_s": {"300 K": [0.23, 0.22, 1.6, 16], "600 K": [3.0, 2.8, 2.7, 16], "900 K": [8.5, 8.3, 7.3, 17]}, "conductivity_over_relaxation_time_by_axis_1e18_per_ohm_m_s": {"a": {"300 K": [0.3, 0.25, 1.7, 17], "600 K": [4.1, 3.7, 3.1, 18], "900 K": [11, 11, 9.3, 19]}, "c": {"300 K": [0.088, 0.16, 1.4, 14], "600 K": [1.0, 1.0, 1.7, 13], "900 K": [2.7, 2.7, 3.1, 13]}}, "undoped_seebeck_coefficient_microvolt_per_K": {"300 K": 172, "600 K": 106, "900 K": 85}, "undoped_seebeck_coefficient_with_scattering_by_density_of_states_microvolt_per_K": {"300 K": 220, "600 K": 142, "900 K": 117}, "undoped_seebeck_coefficient_by_axis_microvolt_per_K": {"a": {"300 K": 200, "600 K": 129, "900 K": 107}, "c": {"300 K": -41, "600 K": -73, "900 K": -102}}, "undoped_conductivity_over_relaxation_time_1e18_per_ohm_m_s": {"300 K": 0.26, "600 K": 3.1, "900 K": 8.5}, "undoped_conductivity_over_relaxation_time_by_axis_1e18_per_ohm_m_s": {"a": {"300 K": 0.35, "600 K": 4.1, "900 K": 11}, "c": {"300 K": 0.09, "600 K": 1.0, "900 K": 2.7}}, "undoped_carriers_of_each_sign_per_cm3": {"300 K": 2.3e+18, "600 K": 2.9e+19, "900 K": 8.9e+19}, "fermi_level_above_the_conduction_band_bottom_eV": {"300 K": [-0.14, -0.11, -0.05, 0.03], "600 K": [-0.2, -0.2, -0.14, -0.01], "900 K": [-0.25, -0.25, -0.21, -0.05]}, "conductivity_mass_in_electron_masses": {"300 K": [1.8, 1.8, 1.8, 1.8], "600 K": [1.7, 1.7, 1.7, 1.7], "900 K": [1.7, 1.7, 1.7, 1.7]}, "seebeck_mass_in_electron_masses": {"300 K": [7.8, 7.8, 7.8, 7.4], "600 K": [6.3, 6.3, 6.3, 6.0], "900 K": [5.3, 5.2, 5.2, 5.0]}, "highest_power_factor_over_relaxation_time_1e10_W_per_m_K2_s": {"300 K": 46, "600 K": 81, "900 K": 87}, "doping_at_that_power_factor_per_cm3": {"300 K": 1e+21, "600 K": 1e+21, "900 K": 1e+21}, "seebeck_coefficient_at_that_power_factor_microvolt_per_K": {"300 K": -170, "600 K": -222, "900 K": -223}, "gap_of_these_bands_eV": 0.17}, "ground_state": {"method": "r²SCAN+rVV10", "program": "dft", "energy_above_hull_meV_per_atom": 0, "magnetic_order": "none"}, "notes_on_the_results": {"notes": ["The undoped crystal's own electrons and holes change the coefficient by 10 μV/K or more up to 10¹⁹ per cm³ at 300 K, up to 10²⁰ at 600 K and up to 10²¹ at 900 K, and the second set's often at heavier doping and lower temperature too. Those values, of which some even have their sign reversed, hang on the gap, and on giving electrons and holes the same relaxation time. r²SCAN usually makes a gap too narrow. HSE06 gives these bands a gap of 0.55 eV.", "The bands have a gap of 0.17 eV, against a gap of 0.21 eV without spin–orbit coupling.", "Within 0.3 eV of their bottom, the conduction bands have minima at a point near k = (0.33, 0.08, 0.5) (one valley, in one spin–orbit branch), at a point near k = (0.39, 0, 0.5) (6 valleys, in one spin–orbit branch, 0.01 eV higher), at M (3 valleys, 0.05 eV higher) and at Γ (one valley, 0.21 eV higher). Here k is in the reciprocal axes of the conventional cell. Valleys with a barrier of under 15 meV between them count as one. Where the coupling parts the spins, a valley that is named for a point may lie beside it.", "The highest power factor is sought among the dopings of 10¹⁷ to 10²¹ per cm³ that give the coefficient the carriers' own sign, and leave the Fermi level within 0.5 eV of the gap. At 300, 600 and 900 K it is still rising at one of those limits.", "The remaining notes are on the crystal's structure and ground state.", "In r²SCAN+rVV10, a gap as narrow as this crystal's is often half the real one, or less."]}, "run_times": {"this_property": ["r²SCAN single point, 2 runs (3 atoms): 8 s (648 k-points) and 9 s (135 k-points) on 4 vCPUs (AMD EPYC).", "r²SCAN single point with band energies, 3 runs (3 atoms, 7×7×7 k-mesh): from 6 s (bands at 12 k-points) to 13 s (bands at 153 k-points) on 4 vCPUs (AMD EPYC), summing to 28 s.", "r²SCAN+SOC single point with band energies, 2 runs (3 atoms, 7×7×7 k-mesh): 18 s (bands at 64 k-points) and 22 s (bands at 60 k-points) on 4 vCPUs (Intel Xeon).", "r²SCAN+SOC single point with band energies (3 atoms, 7×7×7 k-mesh, bands at 170 k-points): 14 s on 16 vCPUs (Intel Xeon).", "BoltzTraP2, band interpolation and Boltzmann transport (3 atoms, 8 bands, 254 irreducible k-points): 8 s on 4 vCPUs (AMD EPYC).", "BoltzTraP2, band interpolation and search for valleys (3 atoms, 8 bands, 254 irreducible k-points): 7 s on 4 vCPUs (AMD EPYC).", "Together these used 10 vCPU-minutes."]}}